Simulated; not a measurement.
{"series": "Pt through monolayer 1H-WSe₂ with no defect, under biaxial tension", "what_changes": "the strain", "about": "These values are gathered from the members' own records, and the series may have further members that aren't given here. A pair of members is compared in the methods that have both. The methods disagree on it if two put it in opposite orders, each by more than any stated margin, and it's otherwise too close to tell if one is within that margin. Signs are counted likewise. A percentage is null where the mean size is within the margin. Agreement between methods doesn't show that they're right.", "quantities": [{"quantity": "the barrier for one neutral atom to pass through, from where it lands on the upper face (0 where it falls into the opening; a low one can hide a deep trap, as it leaves out the energy to get away), in eV", "methods_and_checks": ["Plane-wave PAW DFT in our DFT code, on a neutral, free-standing sheet. r²SCAN+rVV10 (in TaS₂ and NbS₂, rev-vdW-DF2) relaxed the minima and paths, which the learned potential PET-MAD-S 1.6 proposed, and the other functionals are single points at its structures. The barriers are unchecked, as we found no measured one for a metal's passage through a known opening. Against related measurements, mostly on supported sheets or bulk crystals, r²SCAN+rVV10 missed two of our marks. Taking a top under the free atom's energy plus 0.3 eV as passable, it gave 4 of 5 reported outcomes (3 of them inferred with DFT's help), but not the only one that was blocked, Au at bilayer silica. For K on graphene it gave a binding 46% (0.46 eV) stronger, and a height just over 7% lower, than those on graphite, against marks of 25% and 7%. It met our marks on 6 bond lengths in graphene's holes (1.2% off on average; 4 are EXAFS fits of N-doped carbon powders) and on adatoms' sites and magnetism (5 of 6 right, but not Co's site). The search can miss a lower path or minimum. A second one, with other random starts and twice the effort, moved 5 of 58 random cases' barriers by over 0.1 eV: one down by 0.4 eV (53%), and four up by 8 to 14%. Another learned potential led DFT to a barrier over 0.1 eV lower in 2 of 27 (by 4 to 5%), and to such a deeper minimum in 1 of 28 (by 7% of its binding). Cells about twice as large moved 10 barriers by 0.05 eV on average (1.5% of their mean, but 45% of the smallest), and their binding energies by up to 7%, though the cases that depend most on the k-mesh weren't among them. In 4 cases VASP, on the same structures, differed by up to 0.02 eV in the barrier (at most 8%) and up to 0.13 eV in the binding energy (29% of that one)."], "members": [{"member": "0%", "r²SCAN+rVV10": 2.46, "HSE06+rVV10": 2.43, "rev-vdW-DF2": 2.58, "RPBE": 3.05}, {"member": "2%", "note": "The top is a crossing of two electronic states, and not a smooth saddle. Other functionals would put that crossing elsewhere, so their single points there are probably too low.", "r²SCAN+rVV10": 1.75, "HSE06+rVV10": 1.82, "rev-vdW-DF2": 1.81, "RPBE": 2.12}, {"member": "4%", "note": "A trap lies on the path, out of which the atom has to climb about 1.1 eV in r²SCAN+rVV10, more than the barrier from above. In r²SCAN+rVV10 the cell's moment is 0 μB at the upper landing and 2 at the top, so the barrier assumes that the spin changes freely on the way. The top is a crossing of two electronic states, and not a smooth saddle. Other functionals would put that crossing elsewhere, so their single points there are probably too low.", "r²SCAN+rVV10": 1.0, "HSE06+rVV10": 1.03, "rev-vdW-DF2": 1.11, "RPBE": 1.42}, {"member": "6%", "note": "A trap lies on the path, out of which the atom has to climb about 1.3 eV in r²SCAN+rVV10, more than the barrier from above.", "r²SCAN+rVV10": 0.99, "HSE06+rVV10": 1.0, "rev-vdW-DF2": 0.98, "RPBE": 0.99}], "agreement": {"margin": 0.1, "all methods": {"on_each_member's_sign": {"agree": 4, "disagree": 0}, "on_each_pair's_order": {"agree": 5, "disagree": 0, "too_close_to_tell": 1}}, "HSE06+rVV10 against r²SCAN+rVV10": {"on_each_member's_sign": {"agree": 4, "disagree": 0}, "on_each_pair's_order": {"agree": 5, "disagree": 0, "too_close_to_tell": 1}, "mean_difference": 0.02, "mean_absolute_difference_as_percent_of_the_mean_size": 2.3, "mean_absolute_difference_in_changes_between_members_as_percent_of_their_mean_size": 6.2}, "rev-vdW-DF2 against r²SCAN+rVV10": {"on_each_member's_sign": {"agree": 4, "disagree": 0}, "on_each_pair's_order": {"agree": 5, "disagree": 0, "too_close_to_tell": 1}, "mean_difference": 0.07, "mean_absolute_difference_as_percent_of_the_mean_size": 4.8, "mean_absolute_difference_in_changes_between_members_as_percent_of_their_mean_size": 8.5}, "RPBE against r²SCAN+rVV10": {"on_each_member's_sign": {"agree": 4, "disagree": 0}, "on_each_pair's_order": {"agree": 5, "disagree": 0, "too_close_to_tell": 1}, "mean_difference": 0.345, "mean_absolute_difference_as_percent_of_the_mean_size": 22.3, "mean_absolute_difference_in_changes_between_members_as_percent_of_their_mean_size": 35.3}}}, {"quantity": "the atom's binding energy in the deepest minimum that was found at the opening with the sheet's atoms in their places, from the free atom (positive where it binds), in eV", "methods_and_checks": ["Plane-wave PAW DFT in our DFT code, on a neutral, free-standing sheet. r²SCAN+rVV10 (in TaS₂ and NbS₂, rev-vdW-DF2) relaxed the minima and paths, which the learned potential PET-MAD-S 1.6 proposed, and the other functionals are single points at its structures. The barriers are unchecked, as we found no measured one for a metal's passage through a known opening. Against related measurements, mostly on supported sheets or bulk crystals, r²SCAN+rVV10 missed two of our marks. Taking a top under the free atom's energy plus 0.3 eV as passable, it gave 4 of 5 reported outcomes (3 of them inferred with DFT's help), but not the only one that was blocked, Au at bilayer silica. For K on graphene it gave a binding 46% (0.46 eV) stronger, and a height just over 7% lower, than those on graphite, against marks of 25% and 7%. It met our marks on 6 bond lengths in graphene's holes (1.2% off on average; 4 are EXAFS fits of N-doped carbon powders) and on adatoms' sites and magnetism (5 of 6 right, but not Co's site). The search can miss a lower path or minimum. A second one, with other random starts and twice the effort, moved 5 of 58 random cases' barriers by over 0.1 eV: one down by 0.4 eV (53%), and four up by 8 to 14%. Another learned potential led DFT to a barrier over 0.1 eV lower in 2 of 27 (by 4 to 5%), and to such a deeper minimum in 1 of 28 (by 7% of its binding). Cells about twice as large moved 10 barriers by 0.05 eV on average (1.5% of their mean, but 45% of the smallest), and their binding energies by up to 7%, though the cases that depend most on the k-mesh weren't among them. In 4 cases VASP, on the same structures, differed by up to 0.02 eV in the barrier (at most 8%) and up to 0.13 eV in the binding energy (29% of that one)."], "members": [{"member": "0%", "r²SCAN+rVV10": 2.69, "HSE06+rVV10": 2.58, "rev-vdW-DF2": 2.66, "RPBE": 1.74}, {"member": "2%", "note": "The top is a crossing of two electronic states, and not a smooth saddle. Other functionals would put that crossing elsewhere, so their single points there are probably too low.", "r²SCAN+rVV10": 2.87, "HSE06+rVV10": 2.75, "rev-vdW-DF2": 2.84, "RPBE": 1.92}, {"member": "4%", "note": "The top is a crossing of two electronic states, and not a smooth saddle. Other functionals would put that crossing elsewhere, so their single points there are probably too low.", "r²SCAN+rVV10": 3.21, "HSE06+rVV10": 3.05, "rev-vdW-DF2": 3.04, "RPBE": 1.82}, {"member": "6%", "note": "In its deepest minimum the guest has opened a bond of the sheet, and pushed one W 1.7 Å from its site. That minimum still counts, as each atom keeps at least half of its bonds.", "r²SCAN+rVV10": 4.21, "HSE06+rVV10": 4.45, "rev-vdW-DF2": 3.8, "RPBE": 2.48}], "agreement": {"margin": 0.1, "all methods": {"on_each_member's_sign": {"agree": 4, "disagree": 0}, "on_each_pair's_order": {"agree": 4, "disagree": 0}}, "HSE06+rVV10 against r²SCAN+rVV10": {"on_each_member's_sign": {"agree": 4, "disagree": 0}, "on_each_pair's_order": {"agree": 6, "disagree": 0}, "mean_difference": -0.0375, "mean_absolute_difference_as_percent_of_the_mean_size": 4.9, "mean_absolute_difference_in_changes_between_members_as_percent_of_their_mean_size": 24.7}, "rev-vdW-DF2 against r²SCAN+rVV10": {"on_each_member's_sign": {"agree": 4, "disagree": 0}, "on_each_pair's_order": {"agree": 6, "disagree": 0}, "mean_difference": -0.16, "mean_absolute_difference_as_percent_of_the_mean_size": 4.9, "mean_absolute_difference_in_changes_between_members_as_percent_of_their_mean_size": 26.1}, "RPBE against r²SCAN+rVV10": {"on_each_member's_sign": {"agree": 4, "disagree": 0}, "on_each_pair's_order": {"agree": 4, "disagree": 0}, "mean_difference": -1.25, "mean_absolute_difference_as_percent_of_the_mean_size": 38.7, "mean_absolute_difference_in_changes_between_members_as_percent_of_their_mean_size": 56.7}}}]}